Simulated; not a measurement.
{"formula": "Rh2MnPb", "space_group": "Fm-3m", "property": "magnetic moments under pressure", "method": {"name": "r²SCAN, from cells of slightly less and more volume with the shape and atoms relaxed, at 0 K", "program": "dft", "known_error": "In our tests of r²SCAN on three strongly magnetic metals, the net moment's fall with pressure was within 12% of the measured one in two of them, but three times too small in YFe₂, and in 29 crystals whose d ln m/d ln V was 1 or more, another meta-GGA found no magnetic order in half, and typically differed by a factor of two in the rest."}, "notes": ["The values leave out spin–orbit coupling.", "The remaining notes are on the crystal's structure and ground state.", "r²SCAN can give a metal moments that are too large, or that the real one lacks, and can choose the wrong order."], "values": {"log_moment_slope_with_log_volume": 0.25, "hydrostatic_bulk_modulus_GPa": 166}, "structure": {"cell": {"a": 6.357}, "sites": [["Rh", "8c", 0.25, 0.25, 0.25], ["Mn", "4a", 0, 0, 0], ["Pb", "4b", 0.5, 0.5, 0.5]], "relaxed_in": "r²SCAN", "starting_structure": "a measured one from the Crystallography Open Database"}, "ground_state": {"method": "r²SCAN", "program": "dft", "energy_above_hull_meV_per_atom": 4, "magnetic_order": "ferromagnetic"}, "notes_on_the_results": {"notes": ["With 2% less and more volume (steps of 0.02 in ln V), and the shape and atoms relaxed, in the same magnetic order, the pressure changes by +3.50 and −3.15 GPa, which is a bulk modulus of 166 GPa.", "The integral of the spin density's size, which is 1.34 μB per atom, changes by −0.50% when squeezed and by +0.50% when stretched, so d ln m/d ln V is 0.25. The net moment changes by −0.015 and +0.016 μB per formula unit."]}, "run_times": {"this_property": ["r²SCAN relaxation in a fixed cell, 3 runs (4 atoms, 15×15×15 k-mesh, spin-polarised, 1 step): 5 to 9 s each on 16 vCPUs (AMD EPYC), summing to 22 s."]}}